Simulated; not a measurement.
{"formula": "Ba4Au2Bi5", "space_group": "P2/m", "property": "electric field gradients and quadrupole couplings", "method": {"name": "r²SCAN+rVV10", "program": "dft", "known_error": "These runs use's own PAW data, which differ from the ground state's."}, "notes": ["Spin–orbit coupling is left out, which can move the gradients at and beside Au and Bi. In our tests it moved some heavy elements' by next to nothing, and Bi's in Bi₂Se₃ by over half."], "caution": "Some of these results are doubtful; see the notes after them.", "values": {"sites": {"Ba1": {"Vzz_1e21_V_per_m2": -5.28, "asymmetry": 0.65, "isotope": "137Ba", "quadrupole_coupling_size_MHz": 30.1, "highest_NQR_line_MHz": 16.1}, "Ba2": {"Vzz_1e21_V_per_m2": -3.4, "asymmetry": 0.62, "isotope": "137Ba", "quadrupole_coupling_size_MHz": 19.4, "highest_NQR_line_MHz": 10.3}, "Au": {"Vzz_1e21_V_per_m2": 39.6, "asymmetry": 0.62, "isotope": "197Au", "quadrupole_coupling_size_MHz": 524, "highest_NQR_line_MHz": 278}, "Bi1": {"Vzz_1e21_V_per_m2": -103, "asymmetry": 0.89, "Vzz_axis": "along b", "isotope": "209Bi", "quadrupole_coupling_size_MHz": 1049, "highest_NQR_line_MHz": 163}, "Bi2": {"Vzz_1e21_V_per_m2": 73.7, "asymmetry": 0.95, "Vzz_axis": "along c", "isotope": "209Bi", "quadrupole_coupling_size_MHz": 752, "highest_NQR_line_MHz": 116}, "Bi3": {"Vzz_1e21_V_per_m2": -77.3, "asymmetry": 0.64, "Vzz_axis": "along b", "isotope": "209Bi", "quadrupole_coupling_size_MHz": 789, "highest_NQR_line_MHz": 127}}}, "structure": {"cell": {"a": 8.126, "b": 4.947, "c": 9.662, "beta": 90.84}, "sites": [["Ba", "2m", 0.2517, 0, 0.3887], ["Ba", "2m", 0.2727, 0, 0.8673], ["Au", "2n", 0.4113, 0.5, 0.6167], ["Bi", "1b", 0, 0.5, 0], ["Bi", "2n", 0.0665, 0.5, 0.6578], ["Bi", "2n", 0.3879, 0.5, 0.1294]], "relaxed_in": "r²SCAN+rVV10", "starting_structure": "a calculated one from the Alexandria database"}, "ground_state": {"method": "r²SCAN+rVV10", "program": "dft", "energy_above_hull_meV_per_atom": 66, "magnetic_order": "none"}, "notes_on_the_results": {"notes": ["The gradients are for atoms at rest. Vzz is the tensor's principal value of largest size. A coupling is the size of eQVzz/h, for the isotope's tabulated quadrupole moment Q (Stone, IAEA, INDC(NDS)-0833, 2021, and for Bi arXiv:2503.19488). A site's number counts its element's sites in the structure's order.", "By Löwdin's projections in the DFT code, Bi1's p orbital along the axis of Vzz holds 1.41 electrons, and the two across it 0.95 each on average; Bi2's p orbital along the axis of Vzz holds 0.95 electrons, and the two across it 1.31 each on average; Bi3's p orbital along the axis of Vzz holds 1.40 electrons, and the two across it 1.06 each on average. These counts move charge from anions to cations, so they compare only between sites with like neighbours, and to about 0.03 electron. In our tests such counts followed large changes of a gradient, but not always those of about 10%.", "The gradient at Au is less sure than the known error says. Those of linear gold(I) were 11 to 38% too small, and those of square-planar gold(III) up to 1.9 mm/s off, most of all where the measured one is near zero.", "At Ba1, Ba2 and Au, a coarser mesh of k-points may change the gradient by up to a quarter, or by 0.04 × 10²¹ V/m² where it is small.", "Where the asymmetry is near 1, Vzz's sign and axis say little."]}, "run_times": {"this_property": ["r²SCAN+rVV10 single point with electric field gradients (11 atoms, 480 k-points): 1.8 min on 4 vCPUs (Intel Xeon).", "r²SCAN+rVV10 single point with electric field gradients on a coarser k-mesh as a check (11 atoms, 240 k-points): 46 s on 4 vCPUs (Intel Xeon).", "r²SCAN+rVV10 single point (11 atoms, 240 k-points): 23 s on 16 vCPUs (AMD EPYC).", "Together these used 17 vCPU-minutes."]}}